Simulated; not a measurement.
{"series": "the Ti 2p line of Ti that is bonded to four N and three O at an interface, from that of the TiN electrode there, by the stack", "what_changes": "the stack, and the atom's own place and strain", "about": "These values are gathered from the members' own records, and the series may have further members that aren't given here. A pair of members is compared in the methods that have both. The methods disagree on it if two put it in opposite orders, each by more than any stated margin, and it's otherwise too close to tell if one is within that margin. Signs are counted likewise. A percentage is null where the mean size is within the margin. Agreement between methods doesn't show that they're right.", "quantities": [{"quantity": "its shift, in eV", "methods_and_checks": ["XPS binding energies by ΔSCF in VASP 6.6.1, with plane waves to 420 eV and PAW potentials, in the meta-GGA r²SCAN, the meta-GGA LAK and the GGA PBEsol, each self-consistent. A binding energy is the total energy with one core electron taken from one atom, less the ground state's, with the atoms held. The valence electrons relax about the hole. The hole is spherical and has no spin, and the other core electrons are frozen, so there are no multiplets, spin–orbit splittings, satellites or widths. The structures were relaxed beforehand in our DFT code's r²SCAN. The runs have the one k-point (¼, ¼, 0), 0.2 eV of Gaussian smearing and no spin. The electron goes to the Fermi level, so the cell stays neutral. The hole's periodic images are removed by this study's own model of a Gaussian charge between grounded plates, with the oxide's calculated optical permittivity. The metal's electrons screen the hole, partly on its own atom, whose gain is counted in the bands within about 1 eV of the Fermi level. Holes are made only in the metal and within about 5.5 Å of it, since in so small a cell a further one and its images can pull the oxide's conduction band down to the Fermi level. Each binding energy is calculated as a difference from the same line in a gas, and put on an absolute scale by the measured Ti 2p₃/₂ at 465.4 eV in TiCl₄ (as given in Kahk, Faraday Discuss., 236, 364, 2022). A shift uses no measured value. Against measurements, this study's HSE06 values (r²SCAN's at metals) were off on average by 0.32 eV (28.4%) in 55 shifts of atoms at interfaces or defects (with the right sign in 50 of the 51 of 0.3 eV or more), 0.33 eV (12.1%) in 16 shifts between layers (with the right sign in 16 of the 16 of 0.3 eV or more) and 0.42 eV (42% of a typical shift of 1 eV) in 38 lines counted from another element's or from a metal's Fermi level. Our marks are 25% with nine right signs in ten for each of the first two groups, and 0.5 eV for the third. By those, the first misses. Without GeO₂'s values, whose miss led us to change Ge's PAW file, the first group was 0.29 eV (26.6%) off, and the first misses. 49 more measured values have no calculated one. A measured peak's assignment to a bonding is itself often inferred, and some were measured on another shell, as Ga's and Ge's 3d. As a test of the frozen core, HSE06's shifts between gas molecules were set against all-electron ΔSCF in PySCF: Ti 2p was, in one shift, 0.29 eV (7%) too large. Each value is one atom's, in one small model, and atoms of one bonding differ by a few tenths of an eV in a glass. The core is frozen but for the hole."], "members": [{"member": "Ti119 in a stack of monoclinic HfO₂(010) between TiN(001) electrodes with 7.5 more O per nm², 0.6 Å outside the electrode's outer plane at interface 1", "r²SCAN": 1.49, "LAK": 1.55, "PBEsol": 1.29}, {"member": "Ti19 in a stack of monoclinic ZrO₂(010) between TiN(001) electrodes with 5.5 more O per nm², 0.7 Å outside the electrode's outer plane at interface 2", "r²SCAN": 1.51, "LAK": 1.56, "PBEsol": 1.33}], "agreement": {"margin": 0.1, "all methods": {"on_each_member's_sign": {"agree": 2, "disagree": 0}, "on_each_pair's_order": {"agree": 0, "disagree": 0, "too_close_to_tell": 1}}, "LAK against r²SCAN": {"on_each_member's_sign": {"agree": 2, "disagree": 0}, "on_each_pair's_order": {"agree": 0, "disagree": 0, "too_close_to_tell": 1}, "mean_difference": 0.055, "mean_absolute_difference_as_percent_of_the_mean_size": 3.7, "mean_absolute_difference_in_changes_between_members_as_percent_of_their_mean_size": null}, "PBEsol against r²SCAN": {"on_each_member's_sign": {"agree": 2, "disagree": 0}, "on_each_pair's_order": {"agree": 0, "disagree": 0, "too_close_to_tell": 1}, "mean_difference": -0.19, "mean_absolute_difference_as_percent_of_the_mean_size": 12.7, "mean_absolute_difference_in_changes_between_members_as_percent_of_their_mean_size": null}}}]}